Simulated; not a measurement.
{"formula": "CaRh2O6", "space_group": "P-31m", "property": "effective masses", "method": {"name": "r²SCAN without spin–orbit coupling or phonons, as the bare bands' conductivity masses, averaged over each edge's carriers at 300 K", "program": "The DFT code and BoltzTraP2 26.3.1"}, "notes": ["A carrier's mass is the harmonic mean over directions.", "The distance to the next band is the least at one k-point, among the states within 0.1 eV of the edge.", "The masses are averaged over magnetic domains.", "The moments are held in their order, which a real crystal may have lost at 300 K. Another order, even of nearly the same energy, can halve or double a heavy mass.", "The remaining notes are on the crystal's structure and ground state.", "r²SCAN can choose the wrong magnetic order, or give one to a crystal that really has none."], "caution": "Some of these results are doubtful; see the notes after them.", "values": {"electron_mass_mₑ": 3.2, "electron_masses_by_direction_mₑ": {"in the ab plane": 2.6, "along c": 5.4}, "electron_density_of_states_mass_mₑ": 6.6, "effective_density_of_conduction_states_at_300_K_per_cm3": 4.3e+20, "distance_to_the_next_conduction_band_of_its_spin_eV": 0.0, "hole_mass_mₑ": 2.2, "hole_masses_by_direction_mₑ": {"in the ab plane": 1.8, "along c": 4.0}, "hole_density_of_states_mass_mₑ": 4.7, "effective_density_of_valence_states_at_300_K_per_cm3": 2.6e+20, "distance_to_the_next_valence_band_of_its_spin_eV": 0.08}, "structure": {"cell": {"a": 5.138, "c": 4.976}, "sites": [["Ca", "1a", 0, 0, 0], ["Rh", "2d", "1/3", "2/3", 0.5], ["O", "6k", 0.3665, 0, 0.288]], "relaxed_in": "r²SCAN", "starting_structure": "a calculated one from the Alexandria database"}, "ground_state": {"method": "r²SCAN", "program": "dft", "energy_above_hull_meV_per_atom": 68, "magnetic_order": "antiferromagnetic"}, "notes_on_the_results": {"notes": ["The gap of these bands, 0.30 eV, is well under HSE06's, 1.14, but HSE06 can overstate the gaps of such compounds, so either may be the nearer.", "The real crystal may be a metal, without these band edges.", "The magnetic cell is twice as large as the crystal's primitive cell. That folds the bands, so the next band can be the same one, brought from another wavevector.", "The remaining notes are on the crystal's structure and ground state.", "In its magnetic order, a distortion strains the crystal by up to 1.2% and shifts atoms by up to 0.03 Å, which is averaged out in the structure that is given.", "Without a U, the gap in r²SCAN of a compound with moments on an open d shell can be several times too narrow.", "The ground state leaves out spin–orbit coupling, which is strong on Rh, and can change or remove the moments, and with them the order and any gap."], "on_the_method": {"known_error": "We have no test on magnets or on bands as narrow as its electrons', whose masses depend strongly on the functional, and whose real carriers often hop as small polarons."}}, "run_times": {"this_property": ["r²SCAN single point with band energies, 6 runs (18 atoms, 160 k-points, spin-polarised): from 13 s (bands at 2 k-points) to 31 s (bands at 320 k-points) on 16 vCPUs, summing to 2.4 min.", "BoltzTraP2, band interpolation and Boltzmann transport (18 atoms, 16 bands, 587 irreducible k-points): 16 s on 4 vCPUs (AMD EPYC).", "Together these used 40 vCPU-minutes."]}}